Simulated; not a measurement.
{"formula": "MoRh4Pt4", "space_group": "P1", "property": "optical response and colour of a metal", "method": {"name": "r²SCAN", "program": "dft", "known_error": "In our tests on 21 metals, its reflectance near 633 nm missed the measured one by 4 percentage points in the median, but by 19 to 28 in copper, TiN and AuAl₂, and in an earlier test by 38 in VN."}, "notes": ["The spectrum is that of independent particles, without local fields or spin–orbit coupling. The free electrons' damping isn't calculated, but taken as 0.1 eV. The transitions between bands are smeared by 0.1 eV, and their lifetimes, which would smooth peaks and dips, are left out.", "A reflectance is a flat surface's at normal incidence, and the colour is that of its mirror reflection in daylight. They and ε are means over polarisations. The film is free-standing and has that mean ε, and the sunlight is AM1.5G. The sphere is far smaller than the wavelength, and a value for a range is a mean over photon energy.", "The lowest plasmon is taken as the first energy at which ε₁ rises through zero with an ε₂ under 2, or under 5 if that zero is sharp."], "caution": "The crystal's structure or ground state is in some doubt; see the notes after the results.", "structure": {"cell": {"a": 4.751, "b": 4.757, "c": 6.105, "alpha": 82.68, "beta": 74.92, "gamma": 80.54}, "sites": [["Mo", "1a", 0, 0, 0], ["Rh", "1a", 0.1149, 0.2195, 0.5595], ["Rh", "1a", 0.6834, 0.3142, 0.3298], ["Rh", "1a", 0.7917, 0.5424, 0.8935], ["Rh", "1a", 0.8958, 0.7686, 0.4404], ["Pt", "1a", 0.2245, 0.4418, 0.1097], ["Pt", "1a", 0.3341, 0.6665, 0.6657], ["Pt", "1a", 0.4547, 0.8818, 0.2212], ["Pt", "1a", 0.565, 0.1018, 0.7741]], "relaxed_in": "r²SCAN", "starting_structure": "a calculated one from the Alexandria database"}, "values": {"unscreened_plasma_energy_of_free_electrons_eV": 4.02, "least_unscreened_plasma_energy_over_polarisations_eV": 3.62, "polarisation_of_plasmon_and_onset": "in the direction in which the crystal conducts best", "lowest_plasmon_eV": null, "interband_onset_eV": null, "reflectance_percent": {"450 nm": 73, "550 nm": 76, "633 nm": 77, "650 nm": 77}, "permittivity_at_633_nm": {"ε1": -28, "ε2": 40}, "interband_ε2": {"0.5 eV": 230, "0.75 eV": 139, "1 eV": 94, "1.25 eV": 72, "1.5 eV": 59, "2 eV": 38, "3 eV": 18, "5 eV": 5.3}, "plasmonic_quality_−ε1/ε2_at_633_nm": 0.7, "colour_CIELAB": {"L*": 90, "a*": 0, "b*": 2, "C*": 2}, "sunlight_absorbed_by_an_opaque_piece_percent": 22, "daylight_through_a_10_nm_film_percent": 10, "width_of_hyperbolic_range_eV": 0.0, "absorption_of_a_small_sphere_in_water_um2_per_um3": {"400 to 700 nm": 7.3, "700 to 1350 nm": 1.8}, "mean_interband_ε2_from_800_to_2500_nm": 108}, "ground_state": {"method": "r²SCAN", "program": "dft", "energy_above_hull_meV_per_atom": 39, "magnetic_order": "none"}, "notes_on_the_results": {"notes": ["The free electrons' plasma energy is 4.02 eV (4.3 at 52° from b, 4.2 at 31° from a and 3.6 at 35° from c). The plasmon is given for light polarised in the direction in which the crystal conducts best. That polarisation's ε₁ first rises through zero at 8.71 eV, but with an ε₂ of 2.6 that is too damped to count as a plasmon. With such a loss a zero counts only if its width is under a fifth of its energy, and this one's width is 6.17 eV. That polarisation has no plasmon up to 24 eV.", "For light polarised in the direction in which the crystal conducts best, the ε₂ of the transitions between bands is already over 1 at 0.3 eV, the lowest energy that is looked at, so no onset is given.", "At 633 nm, depending on the polarisation, the reflectance runs from 76 to 79%, a contrast of 3 points.", "The absorption of a small sphere of it in water has no strong, clear peak between 0.5 and 5 eV, but rises to 79 μm² per μm³ by 5 eV. The sphere's plasmon needs ε₁ near −3.5 and a small ε₂.", "The remaining notes are on the crystal's structure and ground state.", "Another structure of this formula, one built by analogy with a form of MoPd₄Pt₄, in space group I4/mmm, lies 30 meV per atom below the crystal."]}, "run_times": {"this_property": ["r²SCAN single point with independent-particle optics (9 atoms, 486 k-points, 165 bands, k·p interpolation between the k-points): 1.9 min on 16 vCPUs (AMD EPYC)."]}}